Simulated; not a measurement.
{"material": "amorphous SiO₂/largely crystalline HfO₂ with an oxide layer of 50% Bi and 50% Rb", "family": "dipole layers between amorphous silica and largely crystalline hafnia", "design": {"dopant": "Rb", "codopant": "Bi", "share": 50}, "added_cations_1e14_per_cm2": {"Bi": 3.63, "Rb": 3.63}, "method": "Learned potentials made this structure. NEP89 quenched the two films, and PET-MAD relaxed them, and then, with every mass set to 25 u, melted the middle of the stack at 5000 K, held it at 3200 K for 4.5 ps, cooled it to 1400 K in 9 ps and then to 100 K, and relaxed it. r²SCAN at 500 eV (PAW, Γ point, dipole correction) then relaxed it for up to 12 steps, towards 0.12 eV/Å. Atoms tagged 0 stayed where the potentials put them, and those tagged 2 moved as one body. The undoped stacks' and crystalline oxides' values were calculated beforehand in the DFT code, with the same PAW files. A threshold shift is the vacuum step of a blank, which is the same stack with a layer of HfO₂, less this stack's.", "check_against_measurements": "This method missed its check: for six elements, differences between mean shifts were 0.32 V off, where 0.25 was allowed and predicting no change gives 0.44. That supports a large change's direction, and not its size. The other quantities are unchecked. No measured shift was compared for Bi. No measured shift was compared for Rb.", "limits": "There is no silicon channel, gate metal or fixed charge, and the layer was put at the interface by hand. The potentials have no explicit long-range electrostatics. PET-MAD's energies favour large dipoles more than r²SCAN's do, so it probably exaggerates differences between layers. The slab's free faces can set its gap. The melt's height is fixed by an assumed volume for each oxide, which the added thickness mostly repeats.", "note": "This is one small glass. Its step scatters from glass to glass by 0.6 to 1.2 V, depending on the layer, so only the mean of many is a prediction. A state's shares are as the DFT code divides it among the atoms, and another division would give other shares.", "zero_of_the_shifts": "The blank only adds HfO₂ to HfO₂, which should shift nothing, yet its vacuum step lies 0.26 ± 0.05 V from that of the stack with no layer, for an unknown cause. So the zero of these shifts is unsure by about that much, and those from the blank were mostly more negative than the measured ones.", "threshold_shift_of_all_cells_V": {"mean": -1.422, "standard_error": 0.084, "cells": 125, "mean_from_the_stack_with_no_layer": -1.171}, "r2SCAN": {"vacuum_step_hafnia_less_silica_eV": 0.217, "slab_gap_eV": 2.829, "highest_filled_state_shares": {"O": 0.91, "Si": 0.0, "Hf": 0.06, "Rb": 0.03, "Bi": 0.0}, "lowest_empty_state_shares": {"O": 0.43, "Si": 0.05, "Hf": 0.01, "Rb": 0.01, "Bi": 0.51}, "threshold_shift_V": -1.014, "largest_force_left_eV_per_angstrom": 0.364, "dopants": {"Bi": {"effective_coordination_number": 3.67, "oxygen_bond_angstrom": 2.179, "share_of_its_oxygens_on_Si": 0.29, "share_of_its_oxygens_on_Hf": 0.71}, "Rb": {"effective_coordination_number": 4.35, "oxygen_bond_angstrom": 2.771, "share_of_its_oxygens_on_Si": 0.15, "share_of_its_oxygens_on_Hf": 0.85}}, "Si_O_Si_bridges": 45, "oxygens_on_one_Si": 6, "O_O_bonds": 0}, "structure_from_the_learned_potentials": {"cell_angstrom": [10.5, 10.5, 30.0], "elements": "O Si O O Si O O O Si O O O Si Si O O Si O O Si Si Si O O O O O O O Si Si O O Si O Si Si O Si O O O O O O O Si O O Si O Si O Si O Si O O O Si O O O Si O O Si Si O O O O O O Hf O O Hf O Hf O Hf O O Hf O O O O O O Hf O O Hf Hf O O Hf O Hf O O O O O O Hf Hf Hf O Hf O Hf Hf O Hf O O O O Hf O O O Hf Hf O O Hf O O O Hf O O Hf O O O Hf O O O Rb Bi O Bi O O Rb O O Rb O O Bi Rb O Bi", "tags": "1110100111100111100000000110110111001101000010001111101001101001000010112221222212112121221121211111221121111122211211221122122112221211122212211111111111111111", "positions_angstrom": [[0.028, 8.53, 12.607], [9.494, 9.744, 12.305], [5.955, 6.135, 9.428], [5.727, 4.44, 7.573], [4.957, 8.759, 11.556], [9.86, 3.636, 6.174], [4.069, 10.345, 7.912], [7.812, 7.61, 10.748], [0.786, 1.692, 12.091], [6.829, 3.847, 9.947], [2.128, 6.975, 13.092], [3.89, 1.062, 5.57], [5.192, 7.603, 6.358], [6.081, 0.982, 11.052], [0.867, 4.713, 10.222], [3.191, 5.812, 9.459], [1.579, 6.045, 9.538], [2.062, 2.992, 5.922], [9.553, 6.292, 6.332], [6.739, 4.906, 8.731], [4.602, 10.347, 6.367], [10.162, 10.208, 6.8], [0.714, 2.523, 8.11], [4.682, 3.587, 5.486], [3.867, 2.398, 7.828], [8.194, 9.692, 13.266], [2.27, 1.295, 12.575], [0.279, 1.008, 6.002], [8.882, 2.259, 9.318], [8.472, 8.633, 9.682], [3.622, 2.554, 6.209], [1.231, 7.251, 10.583], [4.87, 1.487, 12.043], [7.89, 8.862, 14.702], [6.201, 0.14, 6.535], [4.479, 6.776, 9.201], [0.856, 7.206, 12.178], [0.625, 1.559, 10.509], [4.22, 1.172, 8.854], [3.207, 0.958, 10.109], [7.399, 4.626, 5.598], [4.439, 8.884, 5.66], [8.222, 4.952, 8.045], [5.248, 6.187, 5.563], [5.689, 1.36, 9.52], [1.017, 6.368, 8.039], [5.783, 4.693, 5.981], [9.318, 7.638, 8.667], [10.363, 5.876, 12.361], [10.499, 4.473, 11.575], [3.568, 2.313, 16.994], [3.473, 0.71, 11.689], [10.202, 0.683, 12.732], [8.778, 4.847, 6.498], [6.112, 9.879, 11.192], [7.301, 9.563, 7.037], [8.658, 9.953, 6.258], [0.584, 3.256, 12.515], [3.686, 9.657, 12.089], [10.303, 7.266, 7.423], [7.422, 1.801, 11.459], [10.142, 0.188, 8.354], [4.367, 7.405, 7.728], [8.044, 2.956, 10.479], [7.586, 9.566, 8.64], [0.325, 8.695, 6.769], [10.347, 1.604, 9.121], [0.586, 2.57, 6.494], [8.971, 3.958, 11.35], [6.732, 8.081, 6.635], [9.204, 9.728, 10.7], [4.425, 8.008, 10.24], [8.818, 9.485, 22.5], [5.319, 6.762, 22.699], [1.82, 8.236, 24.085], [6.754, 8.157, 20.536], [3.561, 1.84, 24.509], [0.065, 0.4, 22.979], [5.312, 4.232, 22.503], [0.066, 5.648, 22.986], [9.965, 2.969, 20.398], [5.321, 8.235, 24.09], [6.335, 6.72, 18.0], [5.198, 4.632, 19.326], [7.067, 0.398, 22.986], [4.466, 8.205, 19.359], [7.064, 1.838, 24.514], [2.243, 10.355, 18.436], [0.069, 9.531, 24.452], [1.817, 6.761, 22.697], [0.33, 8.142, 20.889], [8.72, 4.596, 20.189], [1.815, 1.512, 22.693], [8.653, 1.554, 18.037], [8.813, 2.984, 24.09], [1.623, 9.694, 20.296], [1.404, 2.3, 18.868], [1.739, 5.018, 19.066], [8.83, 1.324, 19.945], [5.503, 7.74, 12.659], [1.813, 2.984, 24.086], [7.072, 9.531, 24.462], [8.99, 9.686, 18.991], [0.124, 5.372, 20.946], [3.568, 7.092, 24.509], [8.958, 6.784, 19.503], [5.224, 1.42, 19.499], [5.419, 3.157, 20.524], [7.652, 0.159, 17.06], [1.652, 6.592, 20.218], [0.065, 1.837, 24.51], [3.566, 5.649, 22.984], [8.818, 6.762, 22.698], [3.251, 1.598, 18.692], [1.438, 3.542, 20.346], [8.816, 1.515, 22.697], [5.46, 6.541, 20.018], [3.536, 6.166, 20.909], [3.571, 9.534, 24.46], [0.07, 7.089, 24.513], [0.081, 0.366, 20.839], [8.78, 8.541, 20.526], [5.324, 9.482, 22.504], [5.317, 1.511, 22.7], [7.451, 2.909, 20.32], [8.82, 8.235, 24.087], [7.066, 5.647, 22.987], [7.044, 5.523, 20.945], [8.566, 4.586, 18.148], [3.566, 0.398, 22.983], [7.056, 4.28, 24.464], [1.823, 9.483, 22.499], [3.489, 10.433, 20.828], [5.313, 2.986, 24.088], [7.273, 0.232, 20.878], [1.694, 8.016, 18.842], [5.492, 9.856, 20.122], [8.807, 4.234, 22.506], [7.07, 7.088, 24.514], [1.813, 4.233, 22.503], [2.498, 7.209, 15.071], [0.058, 4.28, 24.46], [3.562, 4.283, 24.461], [6.458, 9.056, 15.419], [5.713, 3.936, 16.755], [0.951, 9.041, 17.086], [6.884, 1.378, 15.855], [5.006, 8.176, 17.076], [3.361, 2.878, 20.506], [2.646, 9.054, 15.714], [1.19, 3.883, 16.712], [4.08, 6.422, 15.802], [8.911, 9.463, 15.822], [8.507, 2.412, 14.234], [6.155, 9.867, 18.16], [0.937, 6.924, 16.177], [7.206, 6.558, 12.454], [4.4, 0.699, 15.029], [8.089, 7.306, 14.195], [8.443, 6.536, 17.525]]}, "structure_after_r2SCAN": {"cell_angstrom": [10.5, 10.5, 30.0], "elements": "O Si O O Si O O O Si O O O Si Si O O Si O O Si Si Si O O O O O O O Si Si O O Si O Si Si O Si O O O O O O O Si O O Si O Si O Si O Si O O O Si O O O Si O O Si Si O O O O O O Hf O O Hf O Hf O Hf O O Hf O O O O O O Hf O O Hf Hf O O Hf O Hf O O O O O O Hf Hf Hf O Hf O Hf Hf O Hf O O O O Hf O O O Hf Hf O O Hf O O O Hf O O Hf O O O Hf O O O Rb Bi O Bi O O Rb O O Rb O O Bi Rb O Bi", "tags": "1110100111100111100000000110110111001101000010001111101001101001000010112221222212112121221121211111221121111122211211221122122112221211122212211111111111111111", "positions_angstrom": [[0.321, 8.568, 12.578], [9.685, 9.686, 12.266], [5.953, 6.135, 9.412], [5.727, 4.44, 7.573], [4.971, 8.82, 11.526], [9.86, 3.636, 6.174], [4.069, 10.345, 7.912], [7.755, 7.611, 10.747], [0.796, 1.716, 12.083], [6.855, 3.867, 9.958], [2.53, 7.028, 12.779], [3.89, 1.062, 5.57], [5.192, 7.603, 6.358], [6.123, 1.033, 11.013], [0.896, 4.717, 10.207], [3.21, 5.798, 9.442], [1.596, 6.038, 9.519], [2.062, 2.992, 5.922], [9.553, 6.292, 6.332], [6.739, 4.906, 8.731], [4.602, 10.347, 6.367], [10.162, 10.208, 6.8], [0.714, 2.523, 8.11], [4.682, 3.587, 5.486], [3.867, 2.398, 7.828], [8.398, 9.486, 13.201], [2.305, 1.376, 12.554], [0.279, 1.008, 6.002], [8.908, 2.299, 9.339], [8.47, 8.612, 9.694], [3.622, 2.554, 6.209], [1.262, 7.289, 10.486], [4.903, 1.564, 11.981], [8.26, 8.624, 14.597], [6.201, 0.14, 6.535], [4.479, 6.776, 9.201], [1.105, 7.232, 12.116], [0.644, 1.57, 10.495], [4.22, 1.172, 8.854], [3.214, 0.979, 10.102], [7.399, 4.626, 5.598], [4.439, 8.884, 5.66], [8.222, 4.952, 8.045], [5.248, 6.187, 5.563], [5.706, 1.364, 9.475], [1.017, 6.368, 8.039], [5.783, 4.693, 5.981], [9.318, 7.638, 8.667], [10.62, 5.915, 12.4], [10.565, 4.52, 11.598], [4.9, 2.187, 16.8], [3.5, 0.78, 11.688], [10.288, 0.643, 12.7], [8.778, 4.847, 6.498], [6.146, 9.926, 11.193], [7.301, 9.563, 7.037], [8.658, 9.953, 6.258], [0.609, 3.276, 12.506], [3.712, 9.721, 12.068], [10.303, 7.266, 7.423], [7.46, 1.83, 11.44], [10.142, 0.188, 8.354], [4.367, 7.405, 7.728], [8.096, 3.016, 10.52], [7.586, 9.566, 8.64], [0.325, 8.695, 6.769], [10.347, 1.604, 9.121], [0.586, 2.57, 6.494], [9.01, 4.085, 11.328], [6.732, 8.081, 6.635], [9.305, 9.644, 10.677], [4.467, 8.023, 10.229], [9.845, 9.54, 22.281], [6.346, 6.818, 22.481], [2.846, 8.292, 23.866], [7.77, 8.203, 20.313], [4.588, 1.896, 24.29], [1.092, 0.455, 22.76], [6.339, 4.288, 22.284], [1.092, 5.704, 22.767], [11.043, 3.06, 20.083], [6.348, 8.291, 23.871], [7.227, 6.796, 17.842], [6.211, 4.646, 19.107], [8.094, 0.454, 22.768], [5.367, 8.244, 19.41], [8.092, 1.893, 24.295], [3.088, 10.512, 18.235], [1.096, 9.587, 24.234], [2.844, 6.817, 22.478], [1.348, 8.229, 20.615], [9.764, 4.702, 20.03], [2.842, 1.568, 22.474], [9.574, 1.521, 17.955], [9.84, 3.04, 23.871], [2.627, 9.78, 20.069], [2.569, 2.656, 18.34], [2.779, 5.259, 18.776], [9.812, 1.458, 19.853], [5.444, 7.836, 12.708], [2.84, 3.039, 23.868], [8.099, 9.587, 24.244], [9.934, 9.539, 18.615], [1.197, 5.464, 20.703], [4.595, 7.147, 24.29], [9.931, 6.808, 19.353], [6.28, 1.464, 19.328], [6.407, 3.207, 20.35], [8.645, -0.01, 17.006], [2.729, 6.726, 20.008], [1.092, 1.892, 24.291], [4.594, 5.704, 22.765], [9.845, 6.818, 22.48], [4.285, 1.632, 18.472], [2.491, 3.694, 19.974], [9.842, 1.57, 22.478], [6.46, 6.565, 19.849], [4.558, 6.09, 20.709], [4.598, 9.59, 24.242], [1.097, 7.145, 24.295], [1.059, 0.424, 20.587], [9.773, 8.615, 20.307], [6.351, 9.538, 22.285], [6.344, 1.566, 22.481], [8.476, 2.995, 20.202], [9.847, 8.291, 23.868], [8.093, 5.703, 22.769], [8.051, 5.576, 20.738], [9.547, 4.641, 17.988], [4.593, 0.454, 22.764], [8.083, 4.336, 24.245], [2.85, 9.539, 22.281], [4.48, 10.554, 20.587], [6.34, 3.042, 23.87], [8.329, 0.231, 20.65], [2.762, 8.094, 18.541], [6.466, 9.884, 19.962], [9.834, 4.29, 22.287], [8.097, 7.144, 24.296], [2.84, 4.288, 22.284], [3.545, 7.528, 14.512], [1.085, 4.336, 24.241], [4.589, 4.339, 24.242], [6.818, 8.904, 15.246], [7.279, 3.444, 16.843], [1.981, 9.049, 16.787], [8.205, 1.199, 15.64], [5.712, 8.176, 16.949], [4.339, 2.915, 20.266], [3.704, 9.286, 15.454], [3.555, 4.474, 16.386], [4.983, 6.52, 15.267], [9.391, 8.98, 15.711], [10.852, 2.989, 16.209], [6.967, 9.827, 17.927], [2.082, 7.107, 15.731], [7.099, 6.518, 12.437], [5.688, 0.82, 14.687], [8.301, 7.07, 14.043], [9.325, 6.642, 17.391]]}, "run_times": ["melt and quench of 2 cells with the learned potential PET-MAD, 64 runs (160 atoms): 1,852 to 6,949 s each on 4 vCPUs (AMD EPYC, Intel Xeon).", "r²SCAN relaxation, 125 runs (160 atoms): 99 to 931 s each on 16 vCPUs (AMD EPYC, Intel Xeon).", "HSE06 single point, 3 runs (160 atoms): 389 to 431 s each on 16 vCPUs (AMD EPYC)."]}